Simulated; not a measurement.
{"formula": "Mn2CoGa", "space_group": "Imm2", "property": "magnetic moments under pressure", "method": {"name": "r²SCAN, from cells of slightly less and more volume with the shape and atoms relaxed, at 0 K", "program": "dft", "known_error": "In our tests of r²SCAN on three strongly magnetic metals, the net moment's fall with pressure was within 12% of the measured one in two of them, but three times too small in YFe₂, and in 29 crystals whose d ln m/d ln V was 1 or more, another meta-GGA found no magnetic order in half, and typically differed by a factor of two in the rest."}, "notes": ["r²SCAN can give V, Cr or Mn moments that are too large, or that the real metal lacks, and may then make it far too soft. In one test, on ten metals in which a third or more of the atoms were of those elements and had at least 1 μB, three bulk moduli were 24 to 43% below the measured ones, and the rest within 18%.", "The remaining notes are on the crystal's structure and ground state.", "r²SCAN can give a metal moments that are too large, or that the real one lacks, and can choose the wrong order.", "r²SCAN's large moments on Mn made several metals' volumes over 5% too large in our tests."], "caution": "The crystal's structure or ground state is in some doubt; see the notes after the results.", "structure": {"cell": {"a": 3.131, "b": 4.134, "c": 8.096}, "sites": [["Mn", "2a", 0, 0, 0], ["Mn", "2b", 0, 0.5, 0.2465], ["Co", "2a", 0, 0, 0.5008], ["Ga", "2b", 0, 0.5, 0.759]], "relaxed_in": "r²SCAN", "starting_structure": "a calculated one from the Materials Project"}, "values": {"log_moment_slope_with_log_volume": 0.69, "hydrostatic_bulk_modulus_GPa": 115}, "ground_state": {"method": "r²SCAN", "program": "dft", "energy_above_hull_meV_per_atom": 0, "magnetic_order": "antiferromagnetic"}, "notes_on_the_results": {"notes": ["With 2% less and more volume (steps of 0.02 in ln V), and the shape and atoms relaxed, in the same magnetic order, the pressure changes by +2.40 and −2.19 GPa, which is a bulk modulus of 115 GPa. Each 1% of volume changes a by 0.26%, b by 0.36% and c by 0.38%.", "The integral of the spin density's size, which is 2.33 μB per atom, changes by −1.40% when squeezed and by +1.35% when stretched, so d ln m/d ln V is 0.69.", "The remaining notes are on the crystal's structure and ground state.", "The crystal's relaxation began in space group F-43m with 4 atoms in the primitive cell, and didn't keep that symmetry.", "Against the structure on which the magnetic orders were first compared, the lowest one's relaxation strains the crystal by up to 35.4% and shifts atoms by up to 0.05 Å."]}, "run_times": {"this_property": ["r²SCAN relaxation in a fixed cell, 8 runs (8 atoms, 768 k-points, spin-polarised): from 27 s (1 step) to 1.7 min (2 steps) on 16 vCPUs, summing to 8.1 min."]}}